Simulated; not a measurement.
{"formula": "CsCrCl3", "space_group": "C2/c", "property": "electric field gradients and quadrupole couplings", "method": {"name": "r²SCAN+U+rVV10 (U = 1 eV on Cr)", "program": "dft", "known_error": "In our tests on 74 crystals, none a known magnet or with a U, 83 quadrupole couplings lay typically 10% from the measured ones, but small ones can be far off, and in four salts with nearly degenerate d orbitals Fe's Mössbauer splittings were mostly 1.6 to 3 times too large."}, "notes": ["The gradients are for atoms at rest. Vzz is the tensor's principal value of largest size. A coupling is the size of eQVzz/h, for the isotope's tabulated quadrupole moment Q (Stone, IAEA, INDC(NDS)-0833, 2021). A site's number counts its element's sites in the structure's order.", "The gradients are those of the magnetic state, whose order, uneven filling of the orbitals or slight distortion can give a site a gradient or an asymmetry that the structure's symmetry forbids. Where it makes a site's atoms differ, the largest is given. An NQR line leaves out the hyperfine field of that order, which would split it.", "The remaining notes are on the crystal's structure and ground state.", "In our tests on five chlorides and bromides, the gap in r²SCAN with a U was up to 1.5 eV too narrow.", "r²SCAN+U+rVV10 can choose the wrong magnetic order, or give one to a crystal that really has none.", "With a U, an order of the d orbitals can distort a crystal far more than it really does."], "caution": "The crystal's structure or ground state is in some doubt; see the notes after the results.", "structure": {"cell": {"a": 7.249, "b": 12.277, "c": 6.157, "beta": 92.75}, "sites": [["Cs", "4e", 0, 0.3367, 0.25], ["Cr", "4a", 0, 0, 0], ["Cl", "4e", 0, 0.8464, 0.25], ["Cl", "8f", 0.2431, 0.0842, 0.2181]], "relaxed_in": "r²SCAN+U+rVV10 (U = 1 eV on Cr)", "starting_structure": "a calculated one from the Materials Project"}, "values": {"sites": {"Cs": {"Vzz_1e21_V_per_m2": 4.51, "asymmetry": 0.01, "isotope": "133Cs", "quadrupole_coupling_size_MHz": 0.374, "highest_NQR_line_MHz": 0.08}, "Cr": {"Vzz_1e21_V_per_m2": -6.88, "asymmetry": 0.37, "isotope": "53Cr", "quadrupole_coupling_size_MHz": 24.9, "highest_NQR_line_MHz": 12.8}, "Cl1": {"Vzz_1e21_V_per_m2": -7.95, "asymmetry": 0.23, "Vzz_axis": "at 85° to its shortest bond (to Cr)", "isotope": "35Cl", "quadrupole_coupling_size_MHz": 15.7, "highest_NQR_line_MHz": 7.92}, "Cl2": {"Vzz_1e21_V_per_m2": 6.89, "asymmetry": 0.67, "Vzz_axis": "towards a neighbouring Cr", "isotope": "35Cl", "quadrupole_coupling_size_MHz": 13.6, "highest_NQR_line_MHz": 7.3}}}, "ground_state": {"method": "r²SCAN+U+rVV10", "program": "dft", "energy_above_hull_meV_per_atom": 0, "magnetic_order": "antiferromagnetic"}, "notes_on_the_results": {"notes": ["By Löwdin's projections, Cl1's p orbital along the axis of Vzz holds 1.88 electrons, and the two across it 1.79 each on average; Cl2's p orbital along the axis of Vzz holds 1.77 electrons, and the two across it 1.87 each on average. These counts move charge from anions to cations, so they compare only between sites with like neighbours, and to about 0.03 electron. In our tests an imbalance of under 0.2 electron followed the gradient poorly.", "The remaining notes are on the crystal's structure and ground state.", "The crystal's relaxation began in space group P6_3/mmc with 10 atoms in the primitive cell, and didn't keep that symmetry.", "The electrons with a U may settle in several states, and this is the lowest that a search found in this cell."]}, "run_times": {"this_property": ["r²SCAN+U+rVV10 single point with electric field gradients (10 atoms, 135 k-points, spin-polarised): 26 s on 16 vCPUs (AMD EPYC).", "r²SCAN+U+rVV10 single point (10 atoms, 135 k-points, spin-polarised): 42 s on 16 vCPUs (AMD EPYC).", "Together these used 18 vCPU-minutes."]}}